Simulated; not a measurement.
{"formula": "BaCoTeO6", "space_group": "C2", "property": "surface energy and band edges", "of": {"face": "(1 1 0)", "terminations": ["Co, with 2 O at 0.24 Å beneath it as cut", "BaO2, with Te at 1.48 Å beneath it as cut"]}, "method": {"name": "r²SCAN+U (U = 2.3 eV on Co) on a slab", "program": "dft"}, "notes": ["The cut breaks 6.8 Ba–O (2.68 to 2.70 Å) and 6.8 Co–O (1.85 to 1.90 Å) bonds per nm², for the two new faces together.", "The slab's two sides differ, so its energy and stress are their means, and any pair of numbers is in the order of the terminations.", "With a U, the d or f electrons at a face may have several states, and no other was sought.", "The slab is bare and stoichiometric. A learned potential (PET-OMat) chose its cut.", "The values leave out spin–orbit coupling.", "The remaining notes are on the crystal's structure and ground state.", "The crystal's structure is within 0.1 Å of space group P312.", "In our tests on oxides, the gap in r²SCAN with a U missed measured ones by 0.5 eV on average, and was about as often too wide as too narrow.", "r²SCAN+U can choose the wrong magnetic order, or give one to a crystal that really has none.", "With a U, an order of the d orbitals can distort a crystal far more than it really does."], "caution": "Some of these results are doubtful; see the notes after them.", "values": {"mean_surface_energy_J_per_m2": null, "ionisation_energy_eV": null, "electron_affinity_eV": null}, "structure": {"cell": {"a": 5.086, "b": 8.734, "c": 5.837, "beta": 90.56}, "sites": [["Ba", "2a", 0, 0, 0], ["Co", "2b", 0, 0.6698, 0.5], ["Te", "2b", 0, 0.3325, 0.5], ["O", "4c", 0.1124, 0.5029, 0.6855], ["O", "4c", 0.1875, 0.8032, 0.685], ["O", "4c", 0.1967, 0.1903, 0.6862]], "relaxed_in": "r²SCAN+U (U = 2.3 eV on Co)", "starting_structure": "a calculated one from the Alexandria database", "slab": {"atoms": 90, "thickness_A": 22.0, "surface_cell": {"a": 7.7, "b": 7.74, "gamma": 81.8}}}, "ground_state": {"method": "r²SCAN+U", "program": "dft", "energy_above_hull_meV_per_atom": 3, "magnetic_order": "antiferromagnetic"}, "notes_on_the_results": {"notes": ["Those differ slightly, which adds to the error of any difference between the runs, and can by itself fail a check.", "As cut, the slab has an electric field inside, from a polar cut or from charge that passes between its sides, and it wasn't relaxed. Another termination of this face needn't have one. Such a field tilts a slab's levels, and makes its energy depend on its thickness. So its figures are unreliable, and none is given as a value.", "The remaining notes are on the crystal's structure and ground state.", "The crystal's relaxation began in space group P312 with 9 atoms in the primitive cell, and didn't keep that symmetry."], "on_the_method": {"known_error": "None applies, since it gives no value."}}, "run_times": {"this_property": ["The learned potential PET-OMat, first guess at the structure, which DFT may not use (18 atoms): 17 s on 4 vCPUs (Intel Xeon).", "The learned potential PET-OMat, screening and relaxations of candidate slabs, 6 runs: from 65 s (at most 96 atoms, 1 face) to 5.7 min (at most 96 atoms, 12 faces) on 16 vCPUs, summing to 15 min.", "r²SCAN+U single point, with its SCF unconverged, 3 runs (90 atoms, spin-polarised, cell with vacuum): from 23 min (6 k-points) to 39 min (9 k-points) on 16 vCPUs, summing to 89 min.", "r²SCAN+U single point, 2 runs (90 atoms, spin-polarised, cell with vacuum): 55 min (6 k-points) and 4.4 h (9 k-points) on 32 vCPUs.", "r²SCAN+U single point, 2 runs (18 atoms, spin-polarised): 43 s (42 k-points) and 82 s (54 k-points) on 4 vCPUs.", "r²SCAN+U single point, 9 runs (spin-polarised): from 13 s (18 atoms, 60 k-points) to 26 min (90 atoms, 48 k-points, cell with vacuum) on 16 vCPUs, summing to 62 min.", "r²SCAN+U single point (90 atoms, 56 k-points, spin-polarised, cell with vacuum): 23 min on 32 vCPUs (AMD EPYC).", "r²SCAN+U relaxation in a fixed cell, 3 runs (spin-polarised): from 55 s (18 atoms, 60 k-points, 8 steps) to 2.1 min (36 atoms, 8 k-points, cell with vacuum, 7 steps) on 16 vCPUs (AMD EPYC), summing to 4.8 min.", "r²SCAN+U single point with band energies (54 atoms, 12 k-points, bands at 29 k-points, spin-polarised, cell with vacuum): 2.1 min on 16 vCPUs (AMD EPYC).", "r²SCAN+U single point with band energies (18 atoms, 36 k-points, bands at 1 k-point, spin-polarised): 27 s on 4 vCPUs (AMD EPYC).", "HSE06 single point with band energies (18 atoms, 36 k-points, bands at 2 k-points, spin-polarised): 69 s on 16 vCPUs (AMD EPYC).", "HSE06 single point (36 atoms, 6 k-points, spin-polarised, cell with vacuum): 51 min on 16 vCPUs (AMD EPYC).", "r²SCAN+U single point, unfinished (90 atoms, 6 k-points, spin-polarised, cell with vacuum): 5.0 h on 32 vCPUs (AMD EPYC).", "Together these used 404 vCPU-hours.", "These runs were for 5 cuts of its faces together."]}}